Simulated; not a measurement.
{"material": "amorphous SiO₂/largely crystalline HfO₂ with an oxide layer of 75% P and 25% La", "family": "dipole layers between amorphous silica and largely crystalline hafnia", "design": {"dopant": "La", "codopant": "P", "share": 75}, "added_cations_1e14_per_cm2": {"La": 1.81, "P": 5.44}, "method": "Learned potentials made this structure. NEP89 quenched the two films, and PET-MAD relaxed them, and then, with every mass set to 25 u, melted the middle of the stack at 5000 K, held it at 3200 K for 4.5 ps, cooled it to 1400 K in 9 ps and then to 100 K, and relaxed it. r²SCAN at 500 eV (PAW, Γ point, dipole correction) then relaxed it for up to 12 steps, towards 0.12 eV/Å. Atoms tagged 0 stayed where the potentials put them, and those tagged 2 moved as one body. The undoped stacks' and crystalline oxides' values were calculated beforehand in the DFT code, with the same PAW files. A threshold shift is the vacuum step of a blank, which is the same stack with a layer of HfO₂, less this stack's. In trials with P alone, no chain of bonds joined the silica to the hafnia in 3 of 16 cells. The shift of such a cell is that of two separate faces with the oxide between them, and not of a bonded gate stack.", "check_against_measurements": "This method missed its check: for six elements, differences between mean shifts were 0.32 V off, where 0.25 was allowed and predicting no change gives 0.44. That supports a large change's direction, and not its size. The other quantities are unchecked. No measured shift was compared for P.", "limits": "There is no silicon channel, gate metal or fixed charge, and the layer was put at the interface by hand. The potentials have no explicit long-range electrostatics. PET-MAD's energies favour large dipoles more than r²SCAN's do, so it probably exaggerates differences between layers. The slab's free faces can set its gap. The melt's height is fixed by an assumed volume for each oxide, which the added thickness mostly repeats.", "note": "This is one small glass. Its step scatters from glass to glass by 0.6 to 1.2 V, depending on the layer, so only the mean of many is a prediction. A state's shares are as the DFT code divides it among the atoms, and another division would give other shares.", "zero_of_the_shifts": "The blank only adds HfO₂ to HfO₂, which should shift nothing, yet its vacuum step lies 0.26 ± 0.05 V from that of the stack with no layer, for an unknown cause. So the zero of these shifts is unsure by about that much, and those from the blank were mostly more negative than the measured ones.", "threshold_shift_of_all_cells_V": {"mean": -0.51, "standard_error": 0.103, "cells": 127, "mean_from_the_stack_with_no_layer": -0.246}, "r2SCAN": {"vacuum_step_hafnia_less_silica_eV": -1.867, "slab_gap_eV": 4.175, "highest_filled_state_shares": {"Si": 0.0, "O": 0.96, "Hf": 0.02, "P": 0.02, "La": 0.01}, "lowest_empty_state_shares": {"Si": 0.0, "O": 0.39, "Hf": 0.61, "P": 0.0, "La": 0.0}, "threshold_shift_V": 0.323, "largest_force_left_eV_per_angstrom": 1.013, "dopants": {"La": {"effective_coordination_number": 5.65, "oxygen_bond_angstrom": 2.435, "share_of_its_oxygens_on_Si": 0.15, "share_of_its_oxygens_on_Hf": 0.38}, "P": {"effective_coordination_number": 3.91, "oxygen_bond_angstrom": 1.538, "share_of_its_oxygens_on_Si": 0.0, "share_of_its_oxygens_on_Hf": 0.65}}, "Si_O_Si_bridges": 48, "oxygens_on_one_Si": 1, "O_O_bonds": 0}, "structure_from_the_learned_potentials": {"cell_angstrom": [10.5, 10.5, 30.0], "elements": "Si O Si Si Si O O O O Si O O Si O O O O O Si O O Si O O Si Si O Si O Si O O O O Si O O Si O Si O O O Si Si O Si Si Si O Si O O O Si O O O O O O O O Si O O O O O Si O O Hf O Hf O O O O O O Hf O O O Hf Hf O Hf O O Hf Hf Hf O O Hf O Hf O O Hf Hf Hf O Hf O O O Hf O O Hf Hf Hf O O O O O O Hf O O Hf O O O O O O O O O O Hf O O Hf Hf O O O O P O P O P O O O O O O P O O O O La O O O P O O O La P", "tags": "00001001110001000001110011011001110110111000011011000011100110111100100022121212221221212222211121112112212222112212212112211122222111111211111111111111111111111111111111", "positions_angstrom": [[8.664, 9.329, 6.163], [10.185, 8.838, 6.102], [7.684, 6.596, 6.016], [7.259, 2.282, 8.442], [7.899, 8.888, 11.542], [2.057, 10.131, 6.084], [5.978, 1.662, 7.648], [2.69, 5.573, 11.257], [4.522, 7.387, 11.904], [2.802, 2.385, 8.995], [9.453, 3.037, 5.169], [3.985, 9.291, 7.559], [4.941, 5.082, 6.189], [10.118, 10.416, 9.341], [10.035, 4.465, 7.418], [1.264, 8.725, 8.147], [8.048, 9.364, 7.683], [1.68, 3.224, 8.215], [7.469, 8.053, 8.482], [3.638, 9.808, 12.462], [3.588, 7.312, 9.449], [2.046, 9.929, 12.103], [6.226, 5.941, 5.673], [8.746, 0.332, 5.552], [5.271, 4.358, 9.1], [3.968, 6.383, 10.738], [8.416, 2.32, 7.326], [9.176, 0.794, 10.336], [4.174, 3.185, 9.232], [5.539, 1.998, 6.102], [4.389, 0.881, 5.832], [0.329, 6.164, 12.255], [0.081, 7.998, 10.388], [7.855, 1.408, 9.652], [3.386, 0.126, 6.873], [2.242, 2.041, 10.453], [0.542, 4.923, 9.888], [2.026, 5.938, 6.036], [8.62, 10.335, 11.51], [4.853, 8.983, 11.738], [6.759, 3.712, 9.029], [6.88, 1.986, 5.179], [7.811, 8.13, 5.414], [4.512, 8.522, 8.86], [0.859, 4.606, 8.332], [10.098, 1.94, 10.996], [1.102, 2.131, 11.581], [1.22, 8.806, 6.526], [1.16, 5.072, 11.391], [5.156, 5.348, 10.372], [9.922, 4.499, 5.789], [8.8, 5.603, 5.394], [1.813, 5.718, 7.637], [5.887, 7.891, 8.341], [10.487, 7.726, 11.999], [1.124, 3.642, 12.171], [6.422, 9.182, 12.207], [4.932, 5.23, 7.792], [3.539, 5.602, 5.57], [1.928, 9.798, 10.478], [1.47, 0.886, 12.578], [0.9, 5.006, 5.273], [4.836, 9.442, 10.169], [0.72, 9.235, 9.554], [7.776, 8.211, 10.066], [8.922, 7.967, 12.424], [4.967, 3.49, 5.878], [1.839, 7.519, 5.783], [1.081, 8.738, 12.695], [8.409, 1.913, 5.755], [7.998, 6.759, 7.63], [3.024, 1.074, 8.117], [6.254, 5.247, 23.305], [7.365, 3.497, 23.015], [4.663, 0.268, 20.7], [10.087, 10.495, 22.817], [0.633, 10.381, 19.172], [7.696, 1.748, 24.829], [6.046, 1.882, 21.134], [4.887, 1.744, 24.781], [10.086, 3.49, 22.813], [3.589, 10.494, 24.404], [7.095, 5.193, 17.842], [2.117, 10.494, 23.012], [7.367, 10.499, 23.015], [1.739, 8.705, 19.244], [1.002, 1.744, 23.294], [6.039, 5.186, 21.254], [1.004, 8.744, 23.297], [2.445, 8.745, 24.827], [2.444, 1.747, 24.82], [8.841, 3.494, 24.402], [1.004, 5.243, 23.295], [9.988, 3.568, 20.655], [6.023, 0.16, 19.265], [3.113, 7.356, 19.913], [6.254, 8.748, 23.303], [8.267, 1.665, 17.179], [9.767, 6.871, 20.78], [8.812, 5.183, 20.562], [4.838, 10.497, 22.821], [4.813, 6.765, 20.763], [2.037, 5.465, 19.543], [8.841, 10.497, 24.404], [7.698, 5.246, 24.831], [1.857, 1.611, 19.242], [10.139, 1.745, 24.773], [4.888, 5.246, 24.78], [2.116, 6.994, 23.013], [6.251, 1.748, 23.304], [8.487, 10.491, 19.162], [1.205, 3.606, 19.437], [3.59, 6.994, 24.405], [3.587, 3.494, 24.404], [9.851, 10.457, 20.7], [10.084, 6.993, 22.813], [4.888, 8.744, 24.777], [3.117, 10.232, 19.54], [2.444, 5.244, 24.826], [9.078, 3.204, 18.746], [0.763, 1.619, 21.065], [8.844, 6.995, 24.405], [7.698, 8.751, 24.83], [8.738, 1.84, 20.847], [4.829, 3.606, 20.65], [3.424, 5.039, 20.988], [4.836, 6.995, 22.82], [10.139, 5.243, 24.77], [4.836, 3.495, 22.822], [2.116, 3.496, 23.008], [10.14, 8.74, 24.773], [3.51, 2.023, 20.558], [0.702, 8.755, 21.164], [5.686, 8.76, 21.028], [6.192, 7.087, 19.187], [7.136, 8.967, 19.222], [0.756, 5.316, 21.229], [7.366, 6.998, 23.02], [7.488, 1.713, 19.254], [4.963, 7.057, 15.132], [5.662, 2.784, 18.683], [8.582, 8.514, 20.625], [5.162, 5.132, 14.373], [5.156, 1.226, 16.768], [7.69, 8.482, 16.393], [6.514, 9.178, 17.145], [5.855, 3.887, 14.975], [9.804, 3.516, 16.303], [5.846, 5.92, 18.171], [2.292, 5.757, 17.521], [5.02, 3.712, 16.416], [2.973, 6.962, 15.399], [5.086, 6.616, 17.058], [8.276, 9.494, 15.433], [0.534, 6.63, 15.939], [1.907, 6.881, 16.524], [5.671, 2.579, 14.247], [7.198, 7.237, 15.572], [5.147, 8.89, 14.596], [8.524, 7.94, 17.586], [8.931, 5.608, 16.323], [7.292, 4.222, 15.253], [0.373, 1.774, 17.68], [1.969, 8.242, 17.289], [9.569, 2.49, 17.382], [4.778, 5.179, 19.008], [3.303, 2.517, 17.882], [0.54, 6.916, 19.227], [6.28, 0.285, 15.006], [4.746, 2.512, 17.419]]}, "structure_after_r2SCAN": {"cell_angstrom": [10.5, 10.5, 30.0], "elements": "Si O Si Si Si O O O O Si O O Si O O O O O Si O O Si O O Si Si O Si O Si O O O O Si O O Si O Si O O O Si Si O Si Si Si O Si O O O Si O O O O O O O O Si O O O O O Si O O Hf O Hf O O O O O O Hf O O O Hf Hf O Hf O O Hf Hf Hf O O Hf O Hf O O Hf Hf Hf O Hf O O O Hf O O Hf Hf Hf O O O O O O Hf O O Hf O O O O O O O O O O Hf O O Hf Hf O O O O P O P O P O O O O O O P O O O O La O O O P O O O La P", "tags": "00001001110001000001110011011001110110111000011011000011100110111100100022121212221221212222211121112112212222112212212112211122222111111211111111111111111111111111111111", "positions_angstrom": [[8.664, 9.329, 6.163], [10.185, 8.838, 6.102], [7.684, 6.596, 6.016], [7.259, 2.282, 8.442], [7.956, 8.916, 11.473], [2.057, 10.131, 6.084], [5.978, 1.662, 7.648], [2.671, 5.508, 11.156], [4.434, 7.296, 11.896], [2.808, 2.39, 8.999], [9.453, 3.037, 5.169], [3.985, 9.291, 7.559], [4.941, 5.082, 6.189], [10.088, 10.462, 9.211], [10.035, 4.465, 7.418], [1.264, 8.725, 8.147], [8.048, 9.364, 7.683], [1.68, 3.224, 8.215], [7.469, 8.053, 8.482], [3.557, 9.972, 12.335], [3.569, 7.276, 9.37], [1.977, 10.029, 12.042], [6.226, 5.941, 5.673], [8.746, 0.332, 5.552], [5.288, 4.344, 9.084], [3.927, 6.343, 10.641], [8.416, 2.32, 7.326], [9.197, 0.827, 10.258], [4.2, 3.166, 9.19], [5.539, 1.998, 6.102], [4.389, 0.881, 5.832], [0.354, 6.222, 12.182], [0.062, 8.062, 10.354], [7.817, 1.39, 9.648], [3.386, 0.126, 6.873], [2.263, 2.124, 10.477], [0.491, 4.918, 9.869], [2.026, 5.938, 6.036], [8.753, 10.33, 11.45], [4.82, 8.95, 11.93], [6.787, 3.725, 9.008], [6.88, 1.986, 5.179], [7.811, 8.13, 5.414], [4.512, 8.522, 8.86], [0.859, 4.606, 8.332], [10.102, 2.014, 10.857], [1.064, 2.198, 11.549], [1.22, 8.806, 6.526], [1.128, 5.082, 11.359], [5.163, 5.342, 10.346], [9.922, 4.499, 5.789], [8.8, 5.603, 5.394], [1.813, 5.718, 7.637], [5.887, 7.891, 8.341], [10.492, 7.774, 11.962], [1.052, 3.688, 12.184], [6.488, 9.323, 12.038], [4.932, 5.23, 7.792], [3.539, 5.602, 5.57], [1.847, 9.915, 10.425], [1.365, 0.956, 12.553], [0.9, 5.006, 5.273], [4.784, 9.304, 10.262], [0.683, 9.292, 9.509], [7.821, 8.186, 10.036], [8.923, 7.962, 12.372], [4.967, 3.49, 5.878], [1.839, 7.519, 5.783], [1.063, 8.804, 12.65], [8.409, 1.913, 5.755], [7.998, 6.759, 7.63], [3.024, 1.074, 8.117], [5.87, 4.966, 22.473], [6.982, 3.216, 22.183], [4.282, -0.01, 19.878], [9.703, 10.214, 21.985], [0.244, 10.076, 18.335], [7.312, 1.467, 23.997], [5.667, 1.596, 20.312], [4.504, 1.464, 23.949], [9.702, 3.209, 21.981], [3.206, 10.213, 23.572], [6.607, 4.878, 17.074], [1.734, 10.213, 22.18], [6.983, 10.218, 22.183], [1.367, 8.416, 18.392], [0.618, 1.463, 22.462], [5.654, 4.905, 20.412], [0.62, 8.464, 22.464], [2.062, 8.464, 23.994], [2.061, 1.466, 23.988], [8.458, 3.214, 23.57], [0.62, 4.962, 22.463], [9.619, 3.313, 19.79], [5.631, -0.127, 18.442], [2.708, 7.074, 19.112], [5.871, 8.468, 22.471], [7.888, 1.38, 16.362], [9.41, 6.594, 19.944], [8.446, 4.918, 19.701], [4.454, 10.216, 21.989], [4.397, 6.46, 19.957], [1.69, 5.182, 18.701], [8.457, 10.216, 23.572], [7.314, 4.965, 23.999], [1.483, 1.313, 18.428], [9.756, 1.464, 23.941], [4.504, 4.965, 23.947], [1.732, 6.714, 22.181], [5.868, 1.467, 22.472], [8.077, 10.179, 18.345], [0.853, 3.322, 18.619], [3.206, 6.713, 23.573], [3.204, 3.214, 23.572], [9.472, 10.155, 19.856], [9.701, 6.712, 21.981], [4.504, 8.463, 23.944], [2.732, 9.948, 18.731], [2.061, 4.963, 23.993], [8.734, 3.066, 17.798], [0.383, 1.325, 20.234], [8.46, 6.714, 23.572], [7.314, 8.47, 23.998], [8.376, 1.605, 19.926], [4.444, 3.32, 19.834], [3.04, 4.758, 20.199], [4.453, 6.714, 21.988], [9.756, 4.962, 23.938], [4.453, 3.214, 21.989], [1.733, 3.215, 22.176], [9.756, 8.459, 23.94], [3.133, 1.736, 19.743], [0.321, 8.466, 20.326], [5.318, 8.478, 20.218], [5.677, 6.817, 18.328], [6.722, 8.65, 18.437], [0.383, 5.045, 20.391], [6.982, 6.717, 22.188], [7.086, 1.405, 18.39], [4.576, 6.747, 14.233], [5.265, 2.5, 17.866], [8.201, 8.222, 19.817], [4.819, 4.811, 13.557], [4.758, 0.913, 15.984], [7.3, 8.13, 15.653], [6.108, 8.848, 16.355], [5.485, 3.575, 14.195], [9.451, 3.137, 15.36], [5.358, 5.629, 17.326], [1.92, 5.47, 16.679], [4.59, 3.402, 15.595], [2.584, 6.675, 14.543], [4.64, 6.273, 16.165], [7.983, 9.148, 14.776], [0.126, 6.358, 15.172], [1.53, 6.598, 15.686], [5.352, 2.264, 13.466], [6.808, 6.907, 14.81], [4.923, 8.614, 13.708], [8.082, 7.571, 16.872], [8.537, 5.23, 15.655], [6.906, 3.911, 14.545], [-0.023, 1.484, 16.894], [1.628, 7.958, 16.449], [9.209, 2.217, 16.523], [4.287, 4.885, 18.174], [2.908, 2.216, 17.067], [0.175, 6.623, 18.382], [6.147, 0.12, 14.372], [4.35, 2.213, 16.603]]}, "run_times": ["melt and quench of 2 cells with the learned potential PET-MAD, 64 runs (170 atoms): 2,454 to 5,757 s each on 4 vCPUs (AMD EPYC, Intel Xeon).", "r²SCAN relaxation, 128 runs (170 atoms): 108 to 1,222 s each on 16 vCPUs (AMD EPYC, Intel Xeon).", "HSE06 single point, 4 runs (170 atoms): 408 to 921 s each on 16 vCPUs (AMD EPYC, Intel Xeon)."]}